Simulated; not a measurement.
{"formula": "SnO2", "space_group": "I4_1/amd", "property": "spin–orbit splittings at the band edges", "method": {"name": "r²SCAN with spin–orbit coupling", "program": "dft", "known_error": "In our tests on 11 semiconductors with no atom heavier than tellurium, r²SCAN's split-off energies were typically 5% under the measured ones (in Carrier and Wei, arXiv:cond-mat/0403409), while its gaps are usually too narrow, and its spin splittings have had only one test against measurement (Sakano et al., arXiv:1205.3005)."}, "notes": ["The bands, and so the gap, were made self-consistent with spin–orbit coupling, with no atom moved.", "The crystal has an inversion, which with time reversal keeps every level twofold, so no band's spins are split.", "Coordinates of k are in the reciprocal axes of the conventional cell.", "The remaining notes are on the crystal's structure and ground state.", "The gap of an oxide of Zn, Cd, In or tetravalent Sn in r²SCAN is often half the real one."], "values": {"r²SCAN_gap_without_the_coupling_eV": 2.33, "r²SCAN_gap_with_the_coupling_eV": 2.33, "valence_top_at": "zone-boundary point k = (0.5, 0.5, 0.5)", "conduction_bottom_at": "Γ", "valence_spin_splitting_meV": 0, "valence_spin_splitting_coefficient_α_eV_Å": 0, "conduction_spin_splitting_meV": 0, "conduction_spin_splitting_coefficient_α_eV_Å": 0}, "measured": ["Measured on SnO2 (P42/mnm): band gap 3.5 eV (n-type electrode).", "Measured on SnO2 (rutile, P42/mnm): band gap 3.8 eV (powder, UV-vis-NIR diffuse reflectance).", "Measured on SnO2 (phase not stated): band gap 3.6 eV (macroscopic bulk)."], "structure": {"origin_choice": 2, "cell": {"a": 3.999, "c": 10.202}, "sites": [["Sn", "4a", 0, 0.75, 0.125], ["O", "8e", 0, 0.25, 0.0787]], "relaxed_in": "r²SCAN", "starting_structure": "a calculated one from the Alexandria database"}, "ground_state": {"method": "r²SCAN", "program": "dft", "energy_above_hull_meV_per_atom": 86, "magnetic_order": "none"}, "notes_on_the_results": {"notes": ["Without the coupling, neither edge is a threefold level that lies clear of the other bands, so no split-off energy is given.", "The remaining notes are on the crystal's structure and ground state.", "The crystal lies 86 meV per atom above another structure of this formula, one from the Materials Project in space group P4_2/mnm."]}, "run_times": {"this_property": ["r²SCAN+SOC single point with band energies (6 atoms, 128 k-points, with a search for the band edges over many further k-points): 7 s on 16 vCPUs (AMD EPYC)."]}}